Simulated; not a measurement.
{"formula": "CeOs4P12", "space_group": "Im-3", "property": "relaxed structure and ground state", "method": {"name": "BLYP", "program": "dft", "in_general": "The crystal is relaxed with density functional theory in a plane-wave PAW code, using BLYP, a GGA functional, with spin. DFT starts from a learned potential's guess (PET-MAD or PET-OMat) where that lies near the starting structure, and from the starting structure too where the guess goes far. A few collinear magnetic orders are tried wherever a moment survives, and the relaxation keeps the starting symmetry unless such an order lowers it. All this is at 0 K, for perfectly ordered crystals, without zero-point energy, spin–orbit coupling, a Hubbard U or long-range dispersion forces."}, "notes": ["Ce's 4f electrons are in the valence. Functionals often place such levels poorly, and we haven't tested BLYP on them."], "structure": {"cell": {"a": 8.27}, "sites": [["Ce", "2a", 0, 0, 0], ["Os", "8c", 0.25, 0.25, 0.25], ["P", "24g", 0, 0.1427, 0.3536]], "relaxed_in": "BLYP", "starting_structure": "a calculated one from the Materials Project", "before_relaxation": {"space_group": "Im-3", "cell": {"a": 8.084}, "sites": [["Ce", "2a", 0, 0, 0], ["Os", "8c", 0.25, 0.25, 0.25], ["P", "24g", 0, 0.143, 0.3555]]}}, "values": {"volume_Å3_per_atom": 16.63, "density_g_per_cm3": 7.47, "formation_energy_eV_per_atom": -0.524, "band_gap_eV": 0.12, "least_direct_gap_eV": 0.12, "magnetic_order": "none"}, "notes_on_the_results": {"notes": ["Relaxed CeOs₄P₁₂: space group Im-3, 17 atoms in the primitive cell, 16.63 Å³ per atom, 7.47 g/cm³", "Neighbours: Ce has 12 P at 3.15 Å. Os has 6 P at 2.41 Å [OsP₆ octahedron, angles 83 to 97°]. P has 2 P at 2.36 and 2.42 Å, 2 Os at 2.41 Å and 1 Ce at 3.15 Å. The shortest Ce–Os distance is 3.58 Å.", "Formation energy: −0.524 eV per atom, from fcc Ce (space group Fm-3m), hcp Os (space group P6_3/mmc) and black P (space group Cmce; measured enthalpies usually start from red P or else from white P, which lies higher).", "Magnetism: no moments. No lower state came from starting with parallel or opposed spins.", "Band gap (BLYP): 0.12 eV, direct, at Γ."]}, "run_times": {"this_calculation": ["BLYP single point, 6 runs: from 3 s (17 atoms, 4×4×4 k-mesh, light settings) to 29 s (34 atoms, 32 k-points, spin-polarised, light settings) on 4 vCPUs (AMD EPYC), summing to 87 s.", "BLYP single point (34 atoms, 32 k-points, spin-polarised, light settings): 18 s on 16 vCPUs (AMD EPYC).", "BLYP relaxation (17 atoms, 5×5×5 k-mesh, 5 steps): 20 s on 4 vCPUs (AMD EPYC).", "BLYP single point with band energies, 2 runs (17 atoms, 5×5×5 k-mesh): 4 s (bands at 2 k-points) and 9 s (bands at 35 k-points) on 4 vCPUs (AMD EPYC).", "Together these used 13 vCPU-minutes."]}}